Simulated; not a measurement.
{"step": "CH2CHCC* → CHCHCC* + H*", "face": "Ni₂Al₃(10-11)", "about": "Part of a network of reactions for the thermal atomic layer deposition of Ni2Al3 on itself. The slab was cut from the crystal at rev-vdW-DF2's lattice (a = 4.023, c = 4.895 Å), and is 8.5 Å thick, with its lowest 56% of atoms held and Al outermost. In rev-vdW-DF2 it had the lowest surface energy of 27 endings of 9 low-index faces that aren't polar, each in its smallest cell, at chemical potentials midway between those of the film's equilibria with its two neighbouring solids. In rev-vdW-DF2's tests of this slab with Cl, CO and an adatom, a finer k-mesh than the energies' moved an energy of adsorption by up to 0.01 eV (0.9%), a wider cell (where the site was the same) by 0.01 eV (0.9%), and more held layers by 0.04 eV (2.9%), where the percentages are of those energies' mean size.", "method": "Plane-wave PAW DFT in our DFT code. rev-vdW-DF2 made the structures and vibrations, from starts that learned potentials proposed, and r²SCAN+rVV10, optB88-vdW and RPBE are single points on those structures. optB88-vdW is close kin to rev-vdW-DF2, so their agreement shows little, and RPBE has no dispersion, so it binds large fragments too weakly. A star marks what is adsorbed. Each fragment is alone in its cell on a clean face, where a film that grows is crowded and rough. Energies are electronic, with no zero-point energy unless they say so. The slab is Al60Ni30, with its lowest 50 atoms held, in a cell of 1.21 nm² by 25 Å, with a dipole correction. Its k-mesh is 2×2 shifted for structures and 3×3 for energies, which are extrapolated from a Gaussian smearing of 0.2 eV. Each energy had a search for lower electronic states. rev-vdW-DF2's also tested for a magnet, and the other methods have spin only where it found one. Wavenumbers are with the slab held still, so by the reduced mass the stretch of a bond to one of its atoms is too low, by up to about half where that atom is much the lighter. Reactants and products are each at their lowest found, and apart, from runs that aren't among those timed here. Atoms count as bonded within 1.22 times the sum of their covalent radii plus 0.1 Å, and hollows of different stacking aren't told apart.", "search": "The learned potential PET-MAD began 18 scans and 40 guesses with the bonds half made, and refined the lowest, which it also tried at 24 other places. Another learned potential climbed from 32 copies of the lowest tops. DFT tried 4 of the lowest paths, and a lower one may exist. Moves between sites and conformers are taken to be faster than the step. One calculator jumped between all these structures, which is the likely cause of any warning on its trajectory's energy.", "known_errors": ["Against 15 barriers of small molecules on Ru, Rh, Ir and NiAl, derived from measurements (three are those of functionals that match molecular beams, one of them RPBE), the mean absolute error was 0.41 eV (46% of the mean size) in rev-vdW-DF2, 0.50 (55%) in r²SCAN+rVV10, 0.35 (39%) in optB88-vdW and 0.16 (18%) in RPBE. On average rev-vdW-DF2 put the 7 from the gas 0.56 eV (77%) too low, the 5 splittings on the surface 0.29 eV (31%) too low and the 3 recombinations 0.28 eV (22%) too high. In rev-vdW-DF2, 29 differences between them of over 0.2 eV (0.87 on average) were 58% off, and 86% had the right sign. So rev-vdW-DF2 missed our pass mark (0.2 eV and 25%, with differences under 50% off and 85% right in sign). RPBE met it. Trends between faces are barely tested. No measured case had a halogen, a precursor or a large ligand, or was on Mo or a silicide.", "A random 162 steps were searched again on PET-MAD alone, about three times as hard and from another seed. In rev-vdW-DF2 its top was over 0.1 eV lower (about 14% of a typical barrier) in 24, and that much higher in 11. Only 10 of the lower ones were converged saddles that lead to the products, and those were at most 0.5 eV lower.", "As a test of the program alone, VASP made r²SCAN+rVV10 single points on the same structures for 1099 steps of smaller fragments without spin. Its barriers differed from our DFT code's by a mean 0.004 eV (0.6% of their mean size), and by at most 0.03."], "outcome": "The top is a saddle that was converged on DFT's forces, with a negative curvature along its mode. DFT relaxations from its two sides gave the structures before and after it. Those could stop at 0.05 eV/Å, so either may be a shelf and no true minimum.", "top_above_the_reactants_eV": {"rev-vdW-DF2": 1.36, "r²SCAN+rVV10": 1.47, "optB88-vdW": 1.33, "RPBE": 1.43, "range": "0.14 eV, 10% of their mean size (0.14 eV without RPBE)"}, "reaction_energy_eV": {"rev-vdW-DF2": 0.23, "r²SCAN+rVV10": 0.3, "optB88-vdW": 0.2, "RPBE": 0.24, "range": "0.10 eV, 41% of their mean size (0.10 eV without RPBE)", "signs": "agree"}, "rates": {"about": "By transition-state theory, at kT/h over the highest in free energy of the top and the two sides, with no tunnelling, diffusion or count of equivalent paths. Where two fragments meet, a constant is per site, and is to be multiplied by both coverages. The adsorbate's atoms vibrate harmonically on a rigid slab, with imaginary modes and those under 50 cm⁻¹ raised to that, which understates the entropy of what is loosely bound.", "°C": [200, 300, 400], "forward": {"rev-vdW-DF2_zero_point_change_to_the_top_eV": -0.19, "rev-vdW-DF2_prefactor_over_the_top_at_300_°C_per_s": "1.1e+13", "log10_rate_constant_per_s": {"rev-vdW-DF2": [0.5, 2.7, 4.3], "r²SCAN+rVV10": [-0.7, 1.8, 3.5], "optB88-vdW": [0.7, 3.0, 4.5], "RPBE": [-0.3, 2.1, 3.8], "range": [1.4, 1.2, 1.0], "range_without_RPBE": [1.4, 1.2, 1.0]}}, "backward": {"rev-vdW-DF2_zero_point_change_to_the_top_eV": -0.03, "rev-vdW-DF2_prefactor_over_the_top_at_300_°C_per_s": "1.0e+13", "log10_rate_constant_per_s": {"rev-vdW-DF2": [1.4, 3.4, 4.9], "r²SCAN+rVV10": [0.9, 3.0, 4.5], "optB88-vdW": [1.2, 3.3, 4.8], "RPBE": [0.7, 2.9, 4.4], "range": [0.7, 0.5, 0.5], "range_without_RPBE": [0.5, 0.4, 0.4]}}}, "in_rev-vdW-DF2": {"apart": {"CH2CHCC*": "C to 4 Al; C to 2 Al; C to 1 Al (×2)", "CHCHCC*": "C to 3 Al; C to 2 Al (×2); C to 1 Al", "H*": "H to 1 Al"}, "along_the_path": {"before": {"eV_against_the_top_on_the_structures_mesh": -1.36, "parting_C5–H7_Å": 1.1, "bonded": "C to 4 Al; C to 2 Al; C to 1 Al (×2)"}, "top": {"eV_against_the_top_on_the_structures_mesh": 0.0, "parting_C5–H7_Å": 1.84, "bonded": "C to 3 Al; C to 2 Al; C to 1 Al (×2); H to 1 Al"}, "after": {"eV_against_the_top_on_the_structures_mesh": -0.33, "parting_C5–H7_Å": 3.04, "bonded": "C to 3 Al; C to 2 Al; C to 1 Al (×2); H to 1 Al"}}, "at_the_top": {"bonds_to_the_slab_Å": {"C1–Al(s)": [2.0, 2.01, 2.24], "C2–Al(s)": [2.01, 2.09], "C3–Al(s)": [2.45], "C5–Al(s)": [2.02], "H7–Al(s)": [1.71]}, "own_bonds_Å": {"C1–C2": 1.41, "C2–C3": 1.45, "C3–H4": 1.1, "C3–C5": 1.41, "C5–H6": 1.1}, "bader_charge_e": -3.73, "bader_charges_e": {"C1": -1.6, "C2": -0.87, "C3": -0.18, "H4": 0.04, "C5": -0.61, "H6": 0.02, "H7": -0.53}, "work_function_eV": {"clean": 3.87, "with_it": 4.03}, "largest_move_of_a_slab_atom_Å": 0.45, "wavenumbers_cm-1": "787i 155 234 280 335 400 429 500 523 581 645 694 850 916 1117 1210 1258 1284 1381 2954 2978", "structure_Å": "C1 0.00 0.00 1.00; C2 0.55 -1.23 1.40; C3 -0.01 -2.30 2.19; H4 -0.49 -1.96 3.12; C5 0.17 -3.70 2.01; H6 0.00 -4.28 2.93; H7 1.98 -3.92 1.77; Al(s) -1.61 0.82 0.14; Al(s) 1.06 1.36 -0.03; Al(s) -0.85 -1.79 -0.05; Al(s) 2.00 -1.38 0.01; Al(s) -0.17 -4.60 0.23; Al(s) 2.60 -3.99 0.18"}}, "run_times": ["a search for a fragment's poses with the learned potential PET-MAD (97 atoms): 778 s on 16 vCPUs (Intel Xeon).", "a search for a step's saddles with the learned potential PET-MAD (97 atoms): 1,233 s on 16 vCPUs (Intel Xeon).", "rev-vdW-DF2 search for a saddle and its ends in our DFT code, with the learned potential PET-MAD choosing the steps, 2 runs (97 atoms): 430 to 742 s each on 16 vCPUs (Intel Xeon).", "rev-vdW-DF2 relaxation of a slab in our DFT code (90 atoms): 31 s on 16 vCPUs (AMD EPYC).", "rev-vdW-DF2 single point on a slab in our DFT code, with a search for lower electronic states, 3 runs (90 to 97 atoms): 43 to 705 s each on 16 vCPUs (Intel Xeon).", "r²SCAN+rVV10 single point on a slab in our DFT code, with a search for lower electronic states, 2 runs (90 to 97 atoms): 85 to 135 s each on 16 vCPUs (AMD EPYC).", "optB88-vdW single point on a slab in our DFT code, with a search for lower electronic states, 2 runs (90 to 97 atoms): 32 to 41 s each on 16 vCPUs (AMD EPYC).", "RPBE single point on a slab in our DFT code, with a search for lower electronic states, 2 runs (90 to 97 atoms): 34 to 42 s each on 16 vCPUs (AMD EPYC).", "searches for saddles and their ends with a learned potential, and not DFT (97 atoms): 24 s on one shared H100.", "rev-vdW-DF2 force constants of an adsorbate by finite differences in our DFT code, 2 runs (97 atoms): 518 to 700 s each on 16 vCPUs (Intel Xeon)."]}